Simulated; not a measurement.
{"formula": "Cs3KAu4", "space_group": "Pmmm", "property": "refractive index and optical absorption", "method": {"name": "r²SCAN by independent particles, moved to HSE06's gap, without excitons, local fields, phonons or spin–orbit coupling", "program": "dft", "known_error": "In our tests on 54 crystals with direct gaps over 1.2 eV, it missed the refractive index measured below the gap by 3% on average, while Abbe numbers were about a quarter too high, and absorption near the edge was often only half the measured."}, "notes": ["If p, d or f levels of Au form a band edge, spin–orbit coupling mixes them, which can brighten a weak or forbidden transition, though not one that parity forbids.", "Coordinates of k are in the reciprocal axes of the conventional cell.", "The remaining notes are on the crystal's structure and ground state.", "In an intermetallic compound, boride, carbide or silicide of a transition metal, the gap in r²SCAN can be too wide as well as too narrow."], "caution": "Some of these results are doubtful; see the notes after them.", "structure": {"cell": {"a": 4.192, "b": 5.953, "c": 11.85}, "sites": [["Cs", "1a", 0, 0, 0], ["Cs", "2r", 0, 0.5, 0.2534], ["K", "1c", 0, 0, 0.5], ["Au", "1f", 0.5, 0.5, 0], ["Au", "1h", 0.5, 0.5, 0.5], ["Au", "2s", 0.5, 0, 0.2674]], "relaxed_in": "r²SCAN", "starting_structure": "a calculated one from the Alexandria database"}, "values": {"refractive_index_at_long_wavelengths": 2.53, "electronic_permittivity": 6.4, "refractive_index_at_589_nm": 3.07, "refractive_index_at_589_nm_by_polarisation": {"along a": 3.06, "along b": 3.07, "along c": 3.07}, "birefringence_at_long_wavelengths": 0.021, "birefringence_at_589_nm": 0.01, "abbe_number": null, "onset_of_direct_absorption_at_1_per_μm_eV": 1.63, "onset_above_band_gap_eV": 1.0, "onset_of_direct_absorption_at_10_per_μm_eV": 2.17, "direct_absorption_at_589_nm_per_μm": 9.0, "efficiency_of_an_ideal_solar_cell_0.5_μm_thick_by_direct_absorption_percent": 7.6}, "ground_state": {"method": "r²SCAN", "program": "dft", "energy_above_hull_meV_per_atom": 26, "magnetic_order": "none"}, "notes_on_the_results": {"notes": ["Every transition is moved down by 0.18 eV, which makes the least direct gap 0.81 eV, as in HSE06. The band gap in HSE06 is 0.63 eV, and without phonons nothing is absorbed between the two.", "The transition across r²SCAN's least direct gap, at the zone-boundary point k = (0.5, 0, 0), is forbidden or nearly so: its Kane energy 2|p|²/m is under 0.01 eV. The first transition at that point whose mean Kane energy is 1 eV or more lies 0.78 eV higher.", "Direct absorption that is under 1 per μm, but can still matter in a thick piece, begins at the least direct gap of 0.81 eV.", "The polarisations' onsets lie close together: their spread, from where one reaches 1 per μm to where all do, is 0.05 eV.", "Up to 8 eV, the mean ε₂, smoothed by 0.1 eV, has a peak of 8.3 at 3.4 eV.", "Light of 589 nm lies above the direct gap, so the index there is the real part of a complex one, which we haven't tested and which can change fast with the wavelength. The mean index rises by 0.0635 from 656 to 486 nm, for an Abbe number of 32.6, which doesn't count, since the crystal absorbs at or near those wavelengths.", "Sunlight (AM1.5G) offers 61.4 mA/cm² above the band gap of 0.63 eV, of which a film 500 nm thick on a mirror, with no reflection at its front, absorbs 25.0 by direct transitions. With only the radiative loss of a perfect absorber with that gap, a film's efficiency would be 7.6%.", "The onsets share the error of HSE06's gap. In our tests on 27 semiconductors to which it gave under 1 eV, HSE06 missed the measured gap by 0.2 eV on average."]}, "run_times": {"this_property": ["HSE06 single point (8 atoms, 64 k-points): 23 s on 16 vCPUs (Intel Xeon).", "r²SCAN single point with independent-particle optics (8 atoms, 60 k-points, 30-point k-mesh for the optics, 107 bands, k·p interpolation between the k-points): 90 s on 4 vCPUs (Intel Xeon).", "r²SCAN single point with independent-particle optics (8 atoms, 60 k-points, 1 k-point for the optics, 15 empty bands): 23 s on 4 vCPUs (Intel Xeon).", "Together these used 14 vCPU-minutes."]}}